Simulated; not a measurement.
{"material": "RuO₂ on 6H-SiC(0001)", "family": "contacts to silicon carbide", "design": {"semiconductor": "6H-SiC", "face": "(0001)", "contact": "RuO2"}, "name": "RuO₂ on 6H-SiC(0001)", "semiconductor": "6H-SiC", "semiconductor_face": "(0001)", "contact": "RuO2", "contact_structure": "rutile type", "contact_space_group": "P4_2/mnm", "spin": "none, so any magnetic order is left out", "terminating_element": null, "segregated_element": null, "method": "Periodic cells of alternating semiconductor and contact, each with two interfaces and its own orientation of the contact, which takes the strain. The learned potential PET-MAD chose each cell's endings and arrangement. Our DFT code then relaxed all but the semiconductor's middle in r²SCAN (PAW, 480 eV). A barrier joins r²SCAN's Fermi level to the bulk's HSE06 band edges through the electrostatic potential in that middle, with spin–orbit coupling in the valence edge. It is the named face's, and the interface energy is the mean of that face's and the opposite one's. The interface energy is against the bulk semiconductor and the strained contact, whose strain energy is the learned potential's, at the chemical potentials given, which are in the middle of any range that is left free, and against the pure element for any added atoms. That with no reservoir has each cell at the potentials that favour it least, of those that the two crystals allow. A relaxation has settled once its forces are under 0.12 eV/Å and the next step promises under 0.03 eV, or once they are under 0.35 eV/Å and two steps have gained under 0.03 eV.", "check_against_measurements": {"summary": "This method failed its comparison with measurements on such contacts. Against 8 published barriers of cleanly laid or reacted contacts on bare 6H-SiC, it was 0.39 eV off (root mean square), and 0.18 eV too high on average. Seven more, on oxygen-covered 3C-SiC, were 0.71 eV too low. Over all 15, the difference between two contacts was 0.51 eV off, which is worse than the 0.41 eV of predicting none, and had the right sign in only 12 of 23 pairs that differ by 0.2 eV or more. Most compounds, and interface energies, are unchecked. The calculated gaps are 0.11 to 0.14 eV under the measured ones in Hara's thesis (Kyoto University). So these values are this method's, and aren't known to be a real contact's.", "properties": {}}, "notes": ["on this polar face the barrier is rough, as the potential's slope in the semiconductor's middle is followed in a straight line to the face", "every interface is clean and at 0 K; the search lets the outer 3 to 4 Å of each crystal mix, which for a reactive metal can take up most or all of the contact, as that may be only 11 Å thick", "the search is short and can miss the lowest arrangement, and the barriers have no image lowering or band bending", "the k-mesh is shifted to leave out the zone's centre, so states at a band's very edge aren't sampled; a negative barrier means that the Fermi level lies in the band, and its size is rough", "VASP supplied the band edges' small steps from the k-mesh to the true extrema, and the spin–orbit shift", "the search could add or remove outer atoms, so the element that meets the contact needn't be the one that usually ends this face"], "caution": "Some of these results are doubtful; see the notes after them.", "electron_barrier_eV": 1.95, "hole_barrier_eV": 0.96, "hse06_band_gap_eV": 2.91, "interface_energy_J_per_m2": -3.41, "interface_energy_with_no_reservoir_J_per_m2": -1.56, "values_are": "means over the cells", "cells_without_a_result": 0, "barrier_standard_error_eV": 0.27, "barrier_standard_error_is": "from the 0.27 eV by which such a contact's cells usually scatter", "chemical_potentials_against_the_elements_eV": {"Si": -0.36, "C": -0.36, "Ru": -1.77, "O": -0.89}, "cells": [{"contact_face": "(101)", "contact_strains_percent": [3.0, -2.2], "area_angstrom2": 49.2, "formula": "C54O42Ru16Si61", "electron_barrier_eV": 1.95, "hole_barrier_eV": 0.96, "interface_energy_J_per_m2": -3.41, "rough_electron_barrier_at_the_opposite_face_eV": 1.53, "k_mesh": [6, 4, 1], "largest_force_eV_per_angstrom": 0.163, "relaxation_settled": true, "thickest_mixed_layer_angstrom": 1.5, "contact_atoms": 58, "contact_atoms_over_3.6_angstrom_from_the_semiconductors": 23, "structure_from_the_learned_potential": {"lattice_angstrom": [[0.0, 5.329, 0.0], [-9.23, 0.0, 0.0], [-4.334, 2.429, 36.593]], "species": ["O", "O", "O", "O", "Ru", "Ru", "Ru", "Ru", "O", "O", "O", "O", "O", "O", "O", "O", "Si", "Si", "O", "Si", "Si", "Si", "O", "C", "C", "C", "C", "C", "C", "Si", "Si", "Si", "Si", "Si", "Si", "C", "C", "C", "C", "C", "C", "Si", "Si", "Si", "Si", "Si", "Si", "C", "C", "C", "C", "C", "C", "Si", "Si", "Si", "Si", "Si", "Si", "C", "C", "C", "C", "C", "C", "Si", "Si", "Si", "Si", "Si", "Si", "C", "C", "C", "C", "C", "C", "Si", "Si", "Si", "Si", "Si", "Si", "C", "C", "C", "C", "C", "C", "Si", "Si", "Si", "Si", "Si", "Si", "C", "C", "C", "C", "C", "C", "Si", "Si", "Si", "Si", "Si", "Si", "C", "C", "C", "C", "C", "C", "Si", "Si", "Si", "Si", "Si", "Si", "C", "C", "C", "C", "C", "C", "Si", "Si", "Si", "Si", "Si", "Si", "O", "O", "O", "O", "O", "O", "Si", "O", "Si", "O", "Ru", "Ru", "Ru", "O", "O", "O", "O", "Ru", "O", "O", "O", "O", "Ru", "Ru", "Ru", "Ru", "O", "O", "O", "O", "O", "O", "O", "O", "Ru", "Ru", "Ru", "Ru", "O", "O", "O", "O"], "cartesian_positions_angstrom": [[-5.541, 3.091, -15.765], [-6.088, 0.385, -15.704], [-1.479, 0.418, -15.649], [-0.851, 3.08, -15.628], [-6.915, 1.997, -15.058], [-4.605, 4.66, -14.991], [-0.099, 4.703, -14.895], [-2.37, 2.063, -14.923], [-3.211, 3.626, -14.413], [-3.88, 0.965, -14.188], [-8.125, 0.72, -13.91], [-0.988, 4.783, -12.975], [-6.37, 2.152, -12.988], [-5.299, 4.839, -12.913], [-1.481, 1.949, -12.853], [-8.551, 3.016, -12.748], [-7.854, 1.547, -12.525], [-4.177, 0.859, -12.424], [-4.188, 2.515, -12.321], [-5.519, 3.368, -12.211], [-0.858, 3.347, -12.11], [-2.001, 0.478, -12.094], [-2.462, 3.879, -11.529], [-7.76, 0.943, -10.648], [-6.124, 3.538, -10.473], [-4.622, 0.838, -10.416], [-0.128, 3.528, -10.342], [-1.564, 0.831, -10.298], [-2.99, 3.579, -10.199], [-7.74, 4.439, -9.982], [-6.157, 1.739, -9.865], [-0.043, 1.761, -9.771], [-4.609, 4.454, -9.736], [-3.107, 1.744, -9.726], [-1.516, 4.454, -9.526], [-7.693, 4.459, -7.995], [-6.171, 1.769, -7.946], [-9.225, 1.765, -7.881], [-4.612, 4.429, -7.859], [-3.086, 1.771, -7.839], [-1.518, 4.451, -7.71], [-7.691, 2.682, -7.299], [-6.167, 5.328, -7.287], [-4.633, 2.652, -7.247], [-9.193, 5.335, -7.216], [-1.536, 2.647, -7.2], [-3.087, 5.329, -7.187], [-6.162, 5.332, -5.376], [-7.69, 2.676, -5.382], [-3.087, 5.328, -5.313], [-4.626, 2.661, -5.351], [0.02, 0.003, -5.331], [-1.537, 2.65, -5.32], [-7.684, 4.44, -4.72], [0.011, 1.779, -4.717], [-4.627, 4.439, -4.721], [-6.162, 1.776, -4.731], [-1.533, 4.44, -4.717], [-3.084, 1.776, -4.709], [-7.692, 4.441, -2.831], [0.0, 1.776, -2.831], [-4.615, 4.441, -2.831], [-6.153, 1.776, -2.831], [-1.538, 4.441, -2.831], [-3.077, 1.776, -2.831], [0.0, 3.553, -2.204], [-1.538, 0.888, -2.204], [-6.153, 3.553, -2.204], [-7.692, 0.888, -2.204], [-3.077, 3.553, -2.204], [-4.615, 0.888, -2.204], [0.0, 3.553, -0.317], [-1.538, 0.888, -0.317], [-6.153, 3.553, -0.317], [-7.692, 0.888, -0.317], [-3.077, 3.553, -0.317], [-4.615, 0.888, -0.317], [-6.153, 5.329, 0.314], [-7.692, 2.664, 0.314], [-3.077, 5.329, 0.314], [-4.615, 2.664, 0.314], [0.0, 0.0, 0.314], [-1.538, 2.664, 0.314], [-6.153, 5.329, 2.206], [-7.692, 2.664, 2.206], [-3.077, 5.329, 2.206], [-4.615, 2.664, 2.206], [0.0, 0.0, 2.206], [-1.538, 2.664, 2.206], [0.0, 3.553, 2.831], [-1.538, 0.888, 2.831], [-6.153, 3.553, 2.831], [-7.692, 0.888, 2.831], [-3.077, 3.553, 2.831], [-4.615, 0.888, 2.831], [-0.004, 3.55, 4.72], [-1.537, 0.88, 4.726], [-6.154, 3.557, 4.71], [-7.699, 0.894, 4.718], [-3.072, 3.552, 4.716], [-4.61, 0.894, 4.718], [-7.695, 4.443, 5.336], [-0.012, 1.779, 5.362], [-4.61, 4.443, 5.335], [-6.156, 1.781, 5.335], [-1.539, 4.43, 5.368], [-3.066, 1.779, 5.355], [-7.696, 4.446, 7.213], [-4.606, 4.442, 7.207], [-6.158, 1.782, 7.213], [-3.058, 1.783, 7.243], [-0.02, 1.784, 7.261], [-1.54, 4.426, 7.27], [-6.147, 5.324, 7.824], [-7.704, 2.675, 7.851], [-4.603, 2.66, 7.841], [0.001, 5.331, 7.875], [-3.079, 0.012, 7.876], [-1.548, 2.661, 7.975], [-4.61, 2.653, 9.698], [-6.135, 5.324, 9.697], [-7.702, 2.688, 9.733], [-9.212, 5.332, 9.747], [-3.096, 0.017, 9.736], [-1.553, 2.658, 9.978], [-6.143, 1.79, 10.253], [-4.591, 4.408, 10.31], [-7.666, 4.461, 10.345], [-9.178, 1.747, 10.46], [-1.558, 4.529, 10.436], [-3.17, 1.74, 10.576], [-6.247, 1.762, 11.884], [-4.515, 4.207, 11.914], [-1.63, 5.108, 11.928], [-7.518, 4.626, 11.993], [-8.742, 1.558, 12.058], [-3.507, 1.679, 12.138], [-7.147, 0.71, 12.751], [-1.285, 3.189, 13.392], [-4.964, 4.011, 13.449], [-5.692, 0.146, 13.617], [-1.555, 5.051, 13.865], [-0.328, 1.781, 13.933], [-4.469, 1.765, 13.964], [-7.708, 1.181, 14.262], [-3.7, 3.694, 14.496], [-2.879, 0.86, 14.711], [-8.263, 3.712, 14.639], [-6.664, 2.873, 15.039], [-1.196, 4.665, 15.776], [-5.889, 4.429, 15.975], [-0.676, 1.954, 15.808], [-5.102, 1.832, 15.849], [-2.104, 0.871, 16.583], [-6.671, 0.772, 16.626], [-4.306, 3.554, 16.638], [-9.0, 3.556, 16.516], [-2.883, 2.494, 17.344], [-7.507, 2.459, 17.329], [-3.524, 5.162, 17.359], [-8.147, 5.132, 17.314], [-1.226, 1.011, 18.333], [-5.836, 1.001, 18.391], [-0.595, 3.681, 18.337], [-5.13, 3.653, 18.416], [-2.044, 2.634, 19.111], [-6.65, 2.659, 19.119], [-4.346, 5.312, 19.159], [-8.989, 5.313, 19.086], [-2.886, 4.251, 19.852], [-7.495, 4.303, 19.877], [-3.489, 1.591, 19.974], [-8.178, 1.65, 19.804]]}, "structure_relaxed_in_r2scan": {"lattice_angstrom": [[0.0, 5.329, 0.0], [-9.23, 0.0, 0.0], [-4.553, 2.427, 36.568]], "species": ["O", "O", "O", "O", "Ru", "Ru", "Ru", "Ru", "O", "O", "O", "O", "O", "O", "O", "O", "Si", "Si", "O", "Si", "Si", "Si", "O", "C", "C", "C", "C", "C", "C", "Si", "Si", "Si", "Si", "Si", "Si", "C", "C", "C", "C", "C", "C", "Si", "Si", "Si", "Si", "Si", "Si", "C", "C", "C", "C", "C", "C", "Si", "Si", "Si", "Si", "Si", "Si", "C", "C", "C", "C", "C", "C", "Si", "Si", "Si", "Si", "Si", "Si", "C", "C", "C", "C", "C", "C", "Si", "Si", "Si", "Si", "Si", "Si", "C", "C", "C", "C", "C", "C", "Si", "Si", "Si", "Si", "Si", "Si", "C", "C", "C", "C", "C", "C", "Si", "Si", "Si", "Si", "Si", "Si", "C", "C", "C", "C", "C", "C", "Si", "Si", "Si", "Si", "Si", "Si", "C", "C", "C", "C", "C", "C", "Si", "Si", "Si", "Si", "Si", "Si", "O", "O", "O", "O", "O", "O", "Si", "O", "Si", "O", "Ru", "Ru", "Ru", "O", "O", "O", "O", "Ru", "O", "O", "O", "O", "Ru", "Ru", "Ru", "Ru", "O", "O", "O", "O", "O", "O", "O", "O", "Ru", "Ru", "Ru", "Ru", "O", "O", "O", "O"], "cartesian_positions_angstrom": [[-5.527, 3.097, -15.742], [-6.073, 0.388, -15.686], [-1.447, 0.412, -15.683], [-0.848, 3.09, -15.626], [-6.917, 2.01, -15.048], [-4.577, 4.666, -14.979], [-0.081, 4.717, -14.892], [-2.339, 2.06, -14.932], [-3.198, 3.634, -14.404], [-3.823, 0.958, -14.182], [-8.078, 0.682, -13.885], [-0.956, 4.798, -12.968], [-6.352, 2.156, -12.979], [-5.28, 4.834, -12.913], [-1.498, 1.963, -12.873], [-8.561, 2.99, -12.766], [-7.835, 1.538, -12.496], [-4.189, 0.856, -12.406], [-4.173, 2.514, -12.316], [-5.51, 3.367, -12.186], [-0.852, 3.352, -12.11], [-1.981, 0.493, -12.093], [-2.464, 3.906, -11.541], [-7.76, 0.942, -10.639], [-6.117, 3.541, -10.464], [-4.62, 0.839, -10.426], [-0.116, 3.537, -10.352], [-1.558, 0.841, -10.303], [-2.992, 3.575, -10.206], [-7.732, 4.44, -9.972], [-6.158, 1.74, -9.859], [-0.04, 1.773, -9.769], [-4.602, 4.458, -9.735], [-3.101, 1.742, -9.719], [-1.518, 4.457, -9.542], [-7.69, 4.456, -7.993], [-6.168, 1.769, -7.944], [-9.222, 1.766, -7.88], [-4.612, 4.428, -7.864], [-3.084, 1.771, -7.836], [-1.516, 4.453, -7.726], [-7.688, 2.68, -7.292], [-6.165, 5.327, -7.283], [-4.631, 2.654, -7.247], [-9.191, 5.334, -7.216], [-1.532, 2.652, -7.205], [-3.085, 5.326, -7.193], [-6.159, 5.336, -5.374], [-7.689, 2.68, -5.376], [-3.084, 5.328, -5.321], [-4.62, 2.662, -5.353], [0.022, 0.001, -5.33], [-1.536, 2.649, -5.326], [-7.68, 4.444, -4.717], [0.012, 1.776, -4.716], [-4.625, 4.441, -4.72], [-6.157, 1.78, -4.729], [-1.533, 4.438, -4.716], [-3.083, 1.773, -4.707], [-7.692, 4.441, -2.831], [0.0, 1.776, -2.831], [-4.615, 4.441, -2.831], [-6.153, 1.776, -2.831], [-1.538, 4.441, -2.831], [-3.077, 1.776, -2.831], [0.0, 3.553, -2.204], [-1.538, 0.888, -2.204], [-6.153, 3.553, -2.204], [-7.692, 0.888, -2.204], [-3.077, 3.553, -2.204], [-4.615, 0.888, -2.204], [0.0, 3.553, -0.317], [-1.538, 0.888, -0.317], [-6.153, 3.553, -0.317], [-7.692, 0.888, -0.317], [-3.077, 3.553, -0.317], [-4.615, 0.888, -0.317], [-6.153, 5.329, 0.314], [-7.692, 2.664, 0.314], [-3.077, 5.329, 0.314], [-4.615, 2.664, 0.314], [0.0, 0.0, 0.314], [-1.538, 2.664, 0.314], [-6.153, 5.329, 2.206], [-7.692, 2.664, 2.206], [-3.077, 5.329, 2.206], [-4.615, 2.664, 2.206], [0.0, 0.0, 2.206], [-1.538, 2.664, 2.206], [0.0, 3.553, 2.831], [-1.538, 0.888, 2.831], [-6.153, 3.553, 2.831], [-7.692, 0.888, 2.831], [-3.077, 3.553, 2.831], [-4.615, 0.888, 2.831], [-0.004, 3.55, 4.719], [-1.539, 0.883, 4.724], [-6.157, 3.554, 4.709], [-7.701, 0.888, 4.717], [-3.073, 3.555, 4.715], [-4.612, 0.896, 4.719], [-7.696, 4.44, 5.34], [-0.01, 1.778, 5.357], [-4.615, 4.443, 5.33], [-6.161, 1.778, 5.335], [-1.537, 4.433, 5.36], [-3.066, 1.784, 5.35], [-7.695, 4.441, 7.22], [-4.61, 4.44, 7.203], [-6.159, 1.778, 7.213], [-3.062, 1.785, 7.238], [-0.014, 1.782, 7.258], [-1.538, 4.429, 7.26], [-6.148, 5.326, 7.825], [-7.7, 2.67, 7.855], [-4.61, 2.659, 7.832], [0.001, 5.329, 7.873], [-3.078, 0.011, 7.856], [-1.542, 2.663, 7.957], [-4.614, 2.659, 9.696], [-6.14, 5.326, 9.706], [-7.697, 2.673, 9.75], [-9.214, 5.322, 9.755], [-3.09, 0.02, 9.715], [-1.544, 2.661, 9.975], [-6.136, 1.79, 10.261], [-4.59, 4.42, 10.267], [-7.67, 4.446, 10.338], [-9.183, 1.736, 10.453], [-1.563, 4.525, 10.435], [-3.154, 1.749, 10.511], [-6.242, 1.78, 11.916], [-4.479, 4.25, 11.878], [-1.672, 5.116, 11.939], [-7.525, 4.612, 11.995], [-8.748, 1.501, 12.073], [-3.501, 1.707, 12.089], [-7.232, 0.729, 12.72], [-1.208, 3.15, 13.34], [-4.968, 4.068, 13.381], [-5.731, 0.172, 13.59], [-1.71, 4.937, 13.867], [-0.414, 1.662, 13.971], [-4.48, 1.756, 13.805], [-7.751, 1.16, 14.274], [-3.705, 3.724, 14.418], [-2.973, 0.916, 14.723], [-8.264, 3.69, 14.844], [-6.594, 2.997, 14.863], [-1.391, 4.655, 15.79], [-6.014, 4.541, 15.955], [-0.835, 1.945, 15.826], [-5.281, 1.828, 15.706], [-2.282, 0.887, 16.586], [-6.888, 0.804, 16.574], [-4.476, 3.563, 16.544], [-9.211, 3.558, 16.564], [-3.083, 2.517, 17.325], [-7.724, 2.474, 17.308], [-3.722, 5.172, 17.32], [-8.365, 5.167, 17.303], [-1.428, 0.999, 18.348], [-6.032, 1.013, 18.329], [-0.826, 3.678, 18.35], [-5.352, 3.657, 18.336], [-2.27, 2.63, 19.107], [-6.844, 2.665, 19.082], [-4.564, 5.315, 19.115], [-9.187, 5.316, 19.083], [-3.122, 4.255, 19.843], [-7.695, 4.302, 19.849], [-3.708, 1.59, 19.921], [-8.355, 1.648, 19.796]]}}], "notes_on_the_results": {"notes": ["in its cell the two crystals have mixed, so the interface isn't abrupt: the barrier there is that of the mixed layer found, and not of the contact's own crystal and face, and the interface energy includes the heat of that reaction, as far as this thin cell and short search let it go", "the search could add or remove atoms at the chemical potentials given, as if from a reservoir, and the interface energy includes what that gained; had the two crystals been their only source, with pure elements left over, the same cells would give −1.56 J/m², or less if those elements reacted in turn"]}, "run_times": ["structure search with the learned potential PET-MAD, 2 runs (173 to 205 atoms): 827 to 986 s each on 16 vCPUs (Intel Xeon).", "r²SCAN relaxation in our DFT code (173 atoms): 567 s on 16 vCPUs (AMD EPYC).", "r²SCAN single point in our DFT code (173 atoms): 557 s on 16 vCPUs (AMD EPYC)."]}